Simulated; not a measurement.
{"formula": "Pd7As", "space_group": "Fm-3m", "property": "Bader charges", "method": {"name": "r²SCAN, with Bader's analysis of the density", "program": "our DFT code", "known_error": "In our tests on over 100 crystals, our DFT code's and VASP's mean charges of an element differed by 0.01 e in the median, and by about 0.3 e at most, in perchlorates, where our DFT code's match a calculation with all the electrons."}, "notes": ["A Bader charge is not an oxidation state: in a salt it's usually smaller, and in an alloy it also counts how the atoms share the space.", "Our own script averages the atoms' charges, and gives any maximum of the density on a bond between two like atoms of a non-metal or metalloid to those atoms.", "Electrons between the atoms, as in an electride, count as an atom's unless the density has a maximum there."], "caution": "The crystal's structure or ground state is in some doubt; see the notes after the results.", "values": {"mean_charges_e": {"Pd": -0.03, "As": 0.23}, "mean_basin_volumes_Å3": {"Pd": 14.9, "As": 15.1}}, "structure": {"cell": {"a": 7.824}, "sites": [["Pd", "4a", 0, 0, 0], ["Pd", "24d", 0, 0.25, 0.25], ["As", "4b", 0.5, 0.5, 0.5]], "relaxed_in": "r²SCAN", "starting_structure": "a calculated one from the Alexandria database"}, "ground_state": {"method": "r²SCAN", "program": "our DFT code", "energy_above_hull_meV_per_atom": 90, "magnetic_order": "ferromagnetic", "kind_of_order_is_decided_in_this_method": false}, "notes_on_the_results": {"notes": ["The remaining notes are on the crystal's structure and ground state.", "The magnetic order is undecided, since the lowest states are too close to rank with confidence. DFT often gives a metal weak moments that the real one lacks, so this one's may not be real."]}, "run_times": {"this_property": ["Our DFT code, r²SCAN single point with Bader charges (8 atoms, 9×9×9 k-mesh, spin-polarised): 33 s on 4 vCPUs (AMD EPYC)."]}}